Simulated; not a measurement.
{"material": "amorphous Si₅₀N₃₈H₁₂ at 2.346 g/cm³", "family": "covalent amorphous films", "design": {"base": "Si", "second": "H", "second_percent": 12, "third": "N", "third_percent": 38, "fourth": null, "fourth_percent": 0, "packing": 87}, "nominal_atomic_percent": {"H": 12.0, "N": 38.0, "Si": 50.0}, "method": "One cell of this glass, which learned potentials quenched from the melt and DFT then relaxed. One cell's values scatter about the glass's. Springs hindered gas molecules from forming while it was hot, and where there is Si they also hinder any O from bonding to C or H. The density is an input. So fast a quench leaves far more dangling bonds than a real film has, and the composition may really crystallise or unmix. VASP then calculated the cells in r²SCAN+rVV10 at one k-point, without spin. A cell counts as relaxed if no force is over 0.15 eV/Å. A learned potential proposes how the ions follow a strain or a field, and directions in which it slides are pinned. That can leave one cell's modulus a fifth too high. The moduli are Voigt's averages, an upper bound. Neighbours are counted within 0.4 Å of the sum of their covalent radii but not across four-membered rings, and their means are over the atoms other than hydrogen. The mean bond length averages each kind of bond's median, and leaves out bonds to hydrogen. The formation energy is from the elements' crystals and molecules, whose runs had their own cutoff and k-meshes, with no correction. The electrons' responses are plain r²SCAN's. The spectrum is of independent electrons on a finer mesh, with the empty bands raised by HSE06's shift. The index is at 633 nm, from ε∞ in a finite field, with that spectrum's dispersion. A defect's absorption can pull a cell's index below √ε∞.", "check_against_measurements": {"summary": "Against measurements on deposited films, at their measured densities, this method's mean error, and its root-mean-square error in a change, were: Young's modulus 15% high and 31% (9 cases, and 4 with no value); index 31% high and 76% (10 cases, and 7 with no value); dielectric constant κ 4% low and 23% (13 cases, and 1 with no value). Over amorphous materials of all sorts, they were 1% high and 2% for 50 bond lengths, and 1% high and 13% for 53 coordination numbers. The index did no better than predicting no change. No formation energy or thermal conductivity was compared.", "properties": {"Young's modulus": {"bar": "missed, with an error in a change of 31%, against a bar of 22% and 143% for predicting no change", "least_change_taken_as_resolved": "37%"}, "dielectric constant κ": {"bar": "missed, with an error in a change of 23%, against a bar of 15% and 40% for predicting no change", "least_change_taken_as_resolved": "27%"}, "mean bond length": {"bar": "missed, with an error in a change of 2.7% among films, against a bar of 2% and 22% for predicting no change", "least_change_taken_as_resolved": "4%"}, "mean coordination number": {"bar": "missed, with an error in a change of 13% (15% among films), against a bar of 10% and 69% for predicting no change", "least_change_taken_as_resolved": "17%"}}, "failed": {"refractive index": "an error in a change of 76%, against a bar of 3.5% and 18% for predicting no change"}}, "atoms_in_the_cell": {"H": 13, "N": 41, "Si": 54}, "density_g_per_cm3": 2.346, "youngs_modulus_gpa": 130.097, "mean_coordination": 3.568, "mean_bond_length_angstrom": 1.921, "formation_energy_ev_per_atom": -0.59, "pressure_gpa": -2.609, "static_dielectric_constant": 10.253, "refractive_index": 2.625, "bulk_modulus_gpa": 72.217, "shear_modulus_gpa": 54.218, "electronic_dielectric_constant": 6.43, "hse06_gap_between_levels_at_gamma_ev": 0.946, "failures": [], "structure_from_the_learned_potential": {"cubic_cell_side_angstrom": 11.42, "positions_angstrom": {"H": [[4.388, 1.659, 9.284], [1.16, 1.194, 6.114], [2.172, 4.634, 9.505], [9.486, 4.516, 3.82], [0.179, 7.192, 9.604], [10.273, 0.057, 5.619], [5.418, 3.55, 8.145], [8.801, 8.384, 1.112], [11.247, 2.609, 6.331], [7.061, 10.494, 0.181], [7.51, 1.003, 5.547], [9.271, 6.659, 2.928], [8.487, 9.717, 6.725]], "N": [[6.667, 8.553, 9.957], [9.847, 6.784, 7.691], [5.327, 8.612, 0.853], [2.387, 9.809, 9.18], [2.844, 5.968, 4.233], [5.668, 6.123, 4.31], [2.682, 9.471, 0.546], [4.711, 8.695, 7.925], [2.64, 10.633, 3.207], [3.594, 7.573, 10.184], [9.916, 4.801, 6.052], [8.262, 6.081, 9.814], [1.475, 8.108, 2.748], [9.458, 8.677, 9.765], [7.088, 8.127, 3.137], [2.976, 5.059, 9.054], [4.3, 5.409, 6.665], [7.284, 7.547, 7.636], [0.347, 1.448, 3.955], [2.002, 0.613, 10.975], [2.326, 7.369, 7.509], [5.48, 6.098, 8.949], [6.044, 5.938, 1.521], [4.072, 8.384, 3.914], [0.111, 8.957, 7.641], [8.105, 7.77, 0.7], [3.42, 6.758, 1.483], [7.432, 4.898, 7.273], [5.302, 0.021, 7.55], [1.508, 9.155, 5.191], [1.442, 4.929, 6.526], [0.49, 10.79, 2.085], [0.429, 4.309, 4.321], [6.231, 8.985, 5.631], [10.189, 8.967, 3.385], [0.188, 7.032, 5.286], [6.896, 1.21, 9.684], [3.901, 10.562, 5.744], [4.728, 10.762, 10.397], [8.759, 7.505, 5.298], [11.275, 10.707, 9.662]], "Si": [[4.138, 5.926, 10.003], [8.23, 6.221, 8.108], [7.428, 2.224, 11.094], [2.964, 10.613, 10.65], [11.399, 2.874, 1.061], [0.269, 0.707, 10.54], [1.724, 0.955, 7.457], [10.643, 7.903, 8.738], [3.075, 9.719, 4.545], [8.641, 3.758, 6.683], [0.674, 2.467, 9.058], [4.426, 2.71, 4.722], [8.718, 4.437, 10.4], [9.686, 2.966, 8.721], [6.402, 2.853, 3.393], [2.937, 2.432, 2.91], [6.59, 7.613, 1.517], [6.56, 5.212, 3.043], [8.765, 7.94, 3.645], [5.904, 1.702, 1.374], [4.006, 3.119, 0.989], [10.18, 4.756, 0.714], [9.995, 6.52, 6.021], [2.03, 2.409, 11.154], [4.473, 5.454, 0.876], [8.867, 5.044, 2.6], [9.648, 0.669, 0.501], [8.18, 2.165, 4.879], [0.929, 10.323, 8.393], [0.016, 4.0, 5.994], [1.362, 5.587, 4.912], [5.718, 7.939, 4.314], [8.146, 7.733, 10.415], [0.357, 8.426, 4.035], [1.529, 0.54, 3.009], [3.197, 8.387, 8.703], [2.739, 5.635, 7.456], [9.659, 10.37, 10.123], [5.119, 9.864, 6.736], [5.349, 0.538, 9.223], [1.808, 9.682, 1.993], [10.168, 0.83, 4.339], [8.561, 0.903, 9.282], [5.952, 9.689, 11.062], [0.769, 3.017, 3.254], [5.937, 7.751, 8.643], [7.741, 8.508, 6.336], [1.148, 8.154, 6.532], [3.718, 8.092, 0.411], [3.001, 7.249, 3.072], [5.679, 4.923, 7.689], [3.986, 0.734, 6.532], [10.235, 10.657, 2.561], [4.328, 5.188, 4.971]]}}, "structure_relaxed_by_dft": {"cubic_cell_side_angstrom": 11.42, "positions_angstrom": {"H": [[4.344, 1.675, 9.305], [1.123, 1.211, 6.121], [2.209, 4.564, 9.499], [9.495, 4.469, 3.83], [0.214, 7.132, 9.549], [10.306, 0.19, 5.747], [5.416, 3.548, 8.178], [8.898, 7.367, 1.115], [11.289, 2.622, 6.37], [7.057, 10.527, 0.192], [7.531, 1.006, 5.568], [9.316, 6.767, 2.873], [8.527, 9.739, 6.735]], "N": [[6.676, 8.57, 9.946], [9.846, 6.776, 7.643], [5.337, 8.599, 0.819], [2.389, 9.817, 9.149], [2.85, 5.979, 4.219], [5.664, 6.141, 4.332], [2.697, 9.489, 0.533], [4.731, 8.712, 7.908], [2.721, 10.686, 3.193], [3.598, 7.587, 10.164], [9.91, 4.801, 6.028], [8.248, 6.076, 9.779], [1.493, 8.161, 2.748], [9.476, 8.607, 9.728], [7.081, 8.123, 3.131], [2.97, 5.075, 9.057], [4.291, 5.384, 6.665], [7.291, 7.549, 7.608], [0.416, 1.487, 4.033], [1.989, 0.591, 10.954], [2.36, 7.38, 7.479], [5.475, 6.112, 8.939], [5.989, 5.944, 1.565], [4.085, 8.397, 3.912], [0.118, 8.929, 7.602], [8.073, 7.759, 0.664], [3.392, 6.776, 1.469], [7.412, 4.898, 7.249], [5.296, 0.055, 7.558], [1.546, 9.188, 5.185], [1.443, 4.954, 6.511], [0.534, 10.846, 2.144], [0.422, 4.342, 4.308], [6.26, 9.016, 5.623], [10.214, 9.069, 3.414], [0.206, 7.061, 5.254], [6.862, 1.325, 9.707], [3.926, 10.584, 5.743], [4.733, 10.767, 10.375], [8.775, 7.534, 5.264], [11.262, 10.626, 9.62]], "Si": [[4.135, 5.936, 10.009], [8.237, 6.217, 8.074], [7.11, 2.529, 11.008], [2.97, 10.622, 10.623], [11.207, 2.699, 1.141], [0.234, 0.621, 10.504], [1.702, 0.956, 7.458], [10.659, 7.863, 8.705], [3.115, 9.747, 4.528], [8.635, 3.76, 6.678], [0.637, 2.451, 9.084], [4.428, 2.713, 4.714], [8.638, 4.431, 10.365], [9.657, 2.965, 8.747], [6.418, 2.884, 3.376], [2.927, 2.502, 2.909], [6.58, 7.609, 1.513], [6.543, 5.23, 3.071], [8.789, 7.978, 3.599], [5.884, 1.692, 1.384], [3.966, 3.117, 0.962], [10.067, 4.666, 0.735], [9.997, 6.525, 5.972], [1.909, 2.373, 11.199], [4.44, 5.456, 0.891], [8.782, 4.834, 2.595], [9.751, 0.573, 0.506], [8.189, 2.175, 4.888], [0.912, 10.308, 8.359], [0.021, 4.012, 5.986], [1.363, 5.607, 4.893], [5.736, 7.957, 4.313], [8.14, 7.723, 10.39], [0.376, 8.491, 4.029], [1.572, 0.571, 3.062], [3.212, 8.404, 8.682], [2.737, 5.64, 7.452], [9.687, 10.259, 10.245], [5.147, 9.894, 6.732], [5.349, 0.584, 9.232], [1.844, 9.729, 1.993], [10.215, 0.884, 4.417], [8.601, 0.953, 9.615], [5.964, 9.71, 11.056], [0.753, 3.054, 3.23], [5.953, 7.761, 8.628], [7.776, 8.529, 6.327], [1.173, 8.161, 6.505], [3.718, 8.103, 0.394], [3.003, 7.271, 3.068], [5.671, 4.921, 7.695], [3.98, 0.753, 6.532], [10.264, 10.736, 2.626], [4.326, 5.185, 4.962]]}}, "run_times": ["melt and quenches on learned NEPs in LAMMPS, and an anneal on PET-MAD-S 1.6, 6 runs (108 atoms): 5,498 to 7,495 s each on 4 vCPUs (AMD EPYC).", "r²SCAN+rVV10 relaxation in VASP, 6 runs (108 atoms): 571 to 937 s each on 16 vCPUs (AMD EPYC).", "r²SCAN response to a field in VASP, 4 runs (108 atoms): 773 to 3,025 s each on 16 vCPUs (AMD EPYC, Intel Xeon).", "r²SCAN response to a field in VASP (again, by damped steps, as the Born charges had missed their sum rule), 4 runs (108 atoms): 2,903 to 6,522 s each on 16 vCPUs (AMD EPYC).", "r²SCAN+rVV10 force constants in VASP, 4 runs (108 atoms): 660 to 819 s each on 16 vCPUs (AMD EPYC).", "r²SCAN+rVV10 elastic constants in VASP, 6 runs (108 atoms): 710 to 1,571 s each on 16 vCPUs (AMD EPYC, Intel Xeon).", "HSE06 levels in VASP, 4 runs (108 atoms): 100 to 161 s each on 16 vCPUs (AMD EPYC, Intel Xeon).", "r²SCAN optical spectrum in VASP, 4 runs (108 atoms): 405 to 542 s each on 16 vCPUs (AMD EPYC, Intel Xeon)."]}